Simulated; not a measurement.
{"material": "amorphous Dy₂O₃ on 4H-SiC", "family": "amorphous insulators on GaN and silicon carbide", "design": {"channel": "4H-SiC", "host": "Dy", "guest": null, "share": 0.3, "nitrogen": 0}, "what": "one periodic stack of amorphous Dy₂O₃ and 4H-SiC(0001), with two interfaces", "formula": "Dy36C120H24O66Si120", "method": "Quenched from the melt with the learned potential PET-MAD, and partly relaxed in r²SCAN (our DFT code) with the channel's inner planes held. The barriers use this stack's line-up, HSE06 edges for the channel, and dielectric-dependent PBE0 edges for the vibrating glass. The channel is two mirrored halves, whose backs are capped with hydrogen and face each other across a gap.", "check_against_measurements": {"summary": "Barriers for holes were compared with 18 photoemission values from three groups, mostly of simple oxides on GaN. A change of insulator within one group's values was 0.63 eV off, against 1.03 eV for predicting no change, but among the metal oxides alone it was hardly better than predicting no change. Barriers for electrons failed the same check (1.6 eV off, no better than no change), and oxynitrides, the interface's own dipole and the other properties are unchecked.", "properties": {"barrier for holes": {"bar": "missed, with an error in a change of 0.63 eV, where 0.5 was allowed and predicting no change gives 1.03", "least_change_taken_as_resolved": "0.65 eV"}}, "failed": {"barrier for electrons": "an error in a change of 1.63 eV, against a bar of 0.50 and 1.60 for predicting no change"}}, "known_limit": "Against 12 measured cases on GaN and SiC, ten of this method's conduction edges were within about 0.8 eV, as often high as low. MgO's was about 3 eV too low, and that of an oxide of Al and Ti 1.5 eV too high. So a change in the barrier for electrons between insulators was no better than predicting none. Where our DFT code holds a lanthanide's 4f shell in the core, it uses pslibrary's PAW files with an added f projector. That projector was set by agreement with VASP, so a repeat in VASP isn't wholly independent.", "caveats": ["The learned potential treated Dy as Y. DFT has Dy with its 4f shell in the core, so the edges leave out any 4f levels.", "By our own rule, a cell is partly crystallised if its cations' strongest Bragg peak is over half a perfect crystal's. Glassy ones have 0.15 to 0.4 of it, and some lie between.", "The hybrid's gaps of these glasses can miss those of real films by about 2 eV either way. Silica's is 9.9 eV against a measured 8.9 (Afanas'ev and Stesmans, 2000), and MgO's barriers on GaN are 2.3 eV for holes and 0.1 for electrons, against a measured 1.2 and 2.8 (Supardan and colleagues, 2019)."], "caution": "Some of these results are doubtful; see the notes after them.", "quench_ps": 13.8, "partly_crystallised": false, "strongest_bragg_peak_of_the_cations": 0.471, "barriers_ev": {"electrons": -0.649, "holes": 2.921}, "r2scan_gap_at_one_k_point_ev": 1.91, "largest_force_left_ev_angstrom": 0.069, "structure_from_learned_potential": {"lattice_angstrom": [[9.228, 5.328, 0.0], [-9.228, 5.328, 0.0], [0.0, 0.0, 45.174]], "sites_fractional": [["Si", 0.9978, 0.5027, 0.6068], ["Si", 0.1645, 0.8337, 0.6061], ["Si", 0.9981, 0.9987, 0.6066], ["Si", 0.165, 0.3327, 0.6092], ["Si", 0.3289, 0.6676, 0.6061], ["Si", 0.3324, 0.1651, 0.6073], ["Si", 0.499, 0.5007, 0.6065], ["Si", 0.6613, 0.8285, 0.6066], ["Si", 0.4981, 0.9978, 0.6065], ["Si", 0.6629, 0.3313, 0.6066], ["Si", 0.8295, 0.6638, 0.6061], ["Si", 0.8308, 0.1664, 0.6073], ["C", 0.1636, 0.6672, 0.5921], ["C", 0.3325, 0.9997, 0.5927], ["C", 0.1653, 0.1672, 0.5938], ["C", 0.3297, 0.4987, 0.5937], ["C", 0.4972, 0.832, 0.5923], ["C", 0.4975, 0.3326, 0.5929], ["C", 0.6647, 0.6653, 0.5921], ["C", 0.8307, 0.9993, 0.5934], ["C", 0.6651, 0.1656, 0.593], ["C", 0.8298, 0.4978, 0.5925], ["C", 0.9971, 0.8323, 0.5927], ["C", 0.9992, 0.3332, 0.5942], ["Si", 0.1661, 0.6668, 0.5507], ["Si", 0.3333, 0.0, 0.551], ["Si", 0.1665, 0.1672, 0.5515], ["Si", 0.3322, 0.4992, 0.5514], ["Si", 0.4995, 0.8331, 0.5508], ["Si", 0.4995, 0.3332, 0.5511], ["Si", 0.6663, 0.6664, 0.5507], ["Si", 0.8329, 0.0, 0.5513], ["Si", 0.6666, 0.1665, 0.5511], ["Si", 0.8326, 0.4995, 0.5509], ["Si", 0.9994, 0.8331, 0.5509], ["Si", 0.0002, 0.3331, 0.5516], ["C", 0.1667, 0.5, 0.5371], ["C", 0.3333, 0.8333, 0.5371], ["C", 0.1667, 1.0, 0.5371], ["C", 0.3333, 0.3333, 0.5371], ["C", 0.5, 0.6667, 0.5371], ["C", 0.5, 0.1667, 0.5371], ["C", 0.6667, 0.5, 0.5371], ["C", 0.8333, 0.8333, 0.5371], ["C", 0.6667, 1.0, 0.5371], ["C", 0.8333, 0.3333, 0.5371], ["C", 0.0, 0.6667, 0.5371], ["C", 0.0, 0.1667, 0.5371], ["Si", 0.1667, 0.5, 0.4952], ["Si", 0.3333, 0.8333, 0.4952], ["Si", 0.1667, 1.0, 0.4952], ["Si", 0.3333, 0.3333, 0.4952], ["Si", 0.5, 0.6667, 0.4952], ["Si", 0.5, 0.1667, 0.4952], ["Si", 0.6667, 0.5, 0.4952], ["Si", 0.8333, 0.8333, 0.4952], ["Si", 0.6667, 1.0, 0.4952], ["Si", 0.8333, 0.3333, 0.4952], ["Si", 0.0, 0.6667, 0.4952], ["Si", 0.0, 0.1667, 0.4952], ["C", 0.1667, 0.6667, 0.4812], ["C", 0.3333, 0.0, 0.4812], ["C", 0.1667, 0.1667, 0.4812], ["C", 0.3333, 0.5, 0.4812], ["C", 0.5, 0.8333, 0.4812], ["C", 0.5, 0.3333, 0.4812], ["C", 0.6667, 0.6667, 0.4812], ["C", 0.8333, 0.0, 0.4812], ["C", 0.6667, 0.1667, 0.4812], ["C", 0.8333, 0.5, 0.4812], ["C", 0.0, 0.8333, 0.4812], ["C", 0.0, 0.3333, 0.4812], ["Si", 0.1667, 0.6667, 0.4394], ["Si", 0.3333, 0.0, 0.4394], ["Si", 0.1667, 0.1667, 0.4394], ["Si", 0.3333, 0.5, 0.4394], ["Si", 0.5, 0.8333, 0.4394], ["Si", 0.5, 0.3333, 0.4394], ["Si", 0.6667, 0.6667, 0.4394], ["Si", 0.8333, 0.0, 0.4394], ["Si", 0.6667, 0.1667, 0.4394], ["Si", 0.8333, 0.5, 0.4394], ["Si", 0.0, 0.8333, 0.4394], ["Si", 0.0, 0.3333, 0.4394], ["C", 1.0, 0.5, 0.4256], ["C", 0.1667, 0.8333, 0.4256], ["C", 0.0, 0.0, 0.4256], ["C", 0.1667, 0.3333, 0.4256], ["C", 0.3333, 0.6667, 0.4256], ["C", 0.3333, 0.1667, 0.4256], ["C", 0.5, 0.5, 0.4256], ["C", 0.6667, 0.8333, 0.4256], ["C", 0.5, 1.0, 0.4256], ["C", 0.6667, 0.3333, 0.4256], ["C", 0.8333, 0.6667, 0.4256], ["C", 0.8333, 0.1667, 0.4256], ["Si", 1.0, 0.5, 0.3837], ["Si", 0.1667, 0.8333, 0.3837], ["Si", 0.0, 0.0, 0.3837], ["Si", 0.1667, 0.3333, 0.3837], ["Si", 0.3333, 0.6667, 0.3837], ["Si", 0.3333, 0.1667, 0.3837], ["Si", 0.5, 0.5, 0.3837], ["Si", 0.6667, 0.8333, 0.3837], ["Si", 0.5, 1.0, 0.3837], ["Si", 0.6667, 0.3333, 0.3837], ["Si", 0.8333, 0.6667, 0.3837], ["Si", 0.8333, 0.1667, 0.3837], ["C", 0.1667, 0.6667, 0.3697], ["C", 0.3333, 0.0, 0.3697], ["C", 0.1667, 0.1667, 0.3697], ["C", 0.3333, 0.5, 0.3697], ["C", 0.5, 0.8333, 0.3697], ["C", 0.5, 0.3333, 0.3697], ["C", 0.6667, 0.6667, 0.3697], ["C", 0.8333, 0.0, 0.3697], ["C", 0.6667, 0.1667, 0.3697], ["C", 0.8333, 0.5, 0.3697], ["C", 0.0, 0.8333, 0.3697], ["C", 0.0, 0.3333, 0.3697], ["H", 0.1667, 0.6667, 0.346], ["H", 0.3333, 0.0, 0.346], ["H", 0.1667, 0.1667, 0.346], ["H", 0.3333, 0.5, 0.346], ["H", 0.5, 0.8333, 0.346], ["H", 0.5, 0.3333, 0.346], ["H", 0.6667, 0.6667, 0.346], ["H", 0.8333, 0.0, 0.346], ["H", 0.6667, 0.1667, 0.346], ["H", 0.8333, 0.5, 0.346], ["H", 0.0, 0.8333, 0.346], ["H", 0.0, 0.3333, 0.346], ["Si", 0.9999, 0.5006, 0.9987], ["Si", 0.1681, 0.842, 0.9988], ["Si", 0.0001, 0.0055, 0.9989], ["Si", 0.1668, 0.3384, 0.9992], ["Si", 0.3351, 0.6765, 0.9999], ["Si", 0.3384, 0.1728, 0.9994], ["Si", 0.4962, 0.5017, 0.9995], ["Si", 0.6711, 0.8348, 0.0011], ["Si", 0.5035, 0.0081, 0.999], ["Si", 0.6703, 0.3444, 0.9995], ["Si", 0.8433, 0.6724, 0.0014], ["Si", 0.8297, 0.167, 0.9999], ["C", 0.1656, 0.6714, 0.0128], ["C", 0.3363, 0.0048, 0.0132], ["C", 0.1696, 0.172, 0.0128], ["C", 0.3328, 0.5058, 0.0135], ["C", 0.5044, 0.8404, 0.0133], ["C", 0.5011, 0.3388, 0.0138], ["C", 0.6684, 0.6659, 0.0135], ["C", 0.8341, 0.0033, 0.0142], ["C", 0.6672, 0.1736, 0.0135], ["C", 0.8376, 0.5039, 0.0144], ["C", 0.0038, 0.8417, 0.0144], ["C", 0.999, 0.334, 0.0132], ["Si", 0.166, 0.6674, 0.0551], ["Si", 0.3338, 0.0007, 0.0553], ["Si", 0.1672, 0.1676, 0.0551], ["Si", 0.333, 0.5007, 0.0555], ["Si", 0.5007, 0.8349, 0.0555], ["Si", 0.5001, 0.3342, 0.0555], ["Si", 0.6667, 0.666, 0.0556], ["Si", 0.8337, 0.0007, 0.0558], ["Si", 0.6666, 0.1678, 0.0554], ["Si", 0.8342, 0.5003, 0.0558], ["Si", 0.001, 0.8351, 0.0558], ["Si", 0.9998, 0.3334, 0.0553], ["C", 0.1667, 0.5, 0.0696], ["C", 0.3333, 0.8333, 0.0696], ["C", 0.1667, 1.0, 0.0696], ["C", 0.3333, 0.3333, 0.0696], ["C", 0.5, 0.6667, 0.0696], ["C", 0.5, 0.1667, 0.0696], ["C", 0.6667, 0.5, 0.0696], ["C", 0.8333, 0.8333, 0.0696], ["C", 0.6667, 1.0, 0.0696], ["C", 0.8333, 0.3333, 0.0696], ["C", 0.0, 0.6667, 0.0696], ["C", 0.0, 0.1667, 0.0696], ["Si", 0.1667, 0.5, 0.1115], ["Si", 0.3333, 0.8333, 0.1115], ["Si", 0.1667, 1.0, 0.1115], ["Si", 0.3333, 0.3333, 0.1115], ["Si", 0.5, 0.6667, 0.1115], ["Si", 0.5, 0.1667, 0.1115], ["Si", 0.6667, 0.5, 0.1115], ["Si", 0.8333, 0.8333, 0.1115], ["Si", 0.6667, 1.0, 0.1115], ["Si", 0.8333, 0.3333, 0.1115], ["Si", 0.0, 0.6667, 0.1115], ["Si", 0.0, 0.1667, 0.1115], ["C", 0.1667, 0.6667, 0.1254], ["C", 0.3333, 0.0, 0.1254], ["C", 0.1667, 0.1667, 0.1254], ["C", 0.3333, 0.5, 0.1254], ["C", 0.5, 0.8333, 0.1254], ["C", 0.5, 0.3333, 0.1254], ["C", 0.6667, 0.6667, 0.1254], ["C", 0.8333, 0.0, 0.1254], ["C", 0.6667, 0.1667, 0.1254], ["C", 0.8333, 0.5, 0.1254], ["C", 0.0, 0.8333, 0.1254], ["C", 0.0, 0.3333, 0.1254], ["Si", 0.1667, 0.6667, 0.1672], ["Si", 0.3333, 0.0, 0.1672], ["Si", 0.1667, 0.1667, 0.1672], ["Si", 0.3333, 0.5, 0.1672], ["Si", 0.5, 0.8333, 0.1672], ["Si", 0.5, 0.3333, 0.1672], ["Si", 0.6667, 0.6667, 0.1672], ["Si", 0.8333, 0.0, 0.1672], ["Si", 0.6667, 0.1667, 0.1672], ["Si", 0.8333, 0.5, 0.1672], ["Si", 0.0, 0.8333, 0.1672], ["Si", 0.0, 0.3333, 0.1672], ["C", 1.0, 0.5, 0.181], ["C", 0.1667, 0.8333, 0.181], ["C", 0.0, 0.0, 0.181], ["C", 0.1667, 0.3333, 0.181], ["C", 0.3333, 0.6667, 0.181], ["C", 0.3333, 0.1667, 0.181], ["C", 0.5, 0.5, 0.181], ["C", 0.6667, 0.8333, 0.181], ["C", 0.5, 1.0, 0.181], ["C", 0.6667, 0.3333, 0.181], ["C", 0.8333, 0.6667, 0.181], ["C", 0.8333, 0.1667, 0.181], ["Si", 1.0, 0.5, 0.2229], ["Si", 0.1667, 0.8333, 0.2229], ["Si", 0.0, 0.0, 0.2229], ["Si", 0.1667, 0.3333, 0.2229], ["Si", 0.3333, 0.6667, 0.2229], ["Si", 0.3333, 0.1667, 0.2229], ["Si", 0.5, 0.5, 0.2229], ["Si", 0.6667, 0.8333, 0.2229], ["Si", 0.5, 1.0, 0.2229], ["Si", 0.6667, 0.3333, 0.2229], ["Si", 0.8333, 0.6667, 0.2229], ["Si", 0.8333, 0.1667, 0.2229], ["C", 0.1667, 0.6667, 0.2369], ["C", 0.3333, 0.0, 0.2369], ["C", 0.1667, 0.1667, 0.2369], ["C", 0.3333, 0.5, 0.2369], ["C", 0.5, 0.8333, 0.2369], ["C", 0.5, 0.3333, 0.2369], ["C", 0.6667, 0.6667, 0.2369], ["C", 0.8333, 0.0, 0.2369], ["C", 0.6667, 0.1667, 0.2369], ["C", 0.8333, 0.5, 0.2369], ["C", 0.0, 0.8333, 0.2369], ["C", 0.0, 0.3333, 0.2369], ["H", 0.1667, 0.6667, 0.2606], ["H", 0.3333, 0.0, 0.2606], ["H", 0.1667, 0.1667, 0.2606], ["H", 0.3333, 0.5, 0.2606], ["H", 0.5, 0.8333, 0.2606], ["H", 0.5, 0.3333, 0.2606], ["H", 0.6667, 0.6667, 0.2606], ["H", 0.8333, 0.0, 0.2606], ["H", 0.6667, 0.1667, 0.2606], ["H", 0.8333, 0.5, 0.2606], ["H", 0.0, 0.8333, 0.2606], ["H", 0.0, 0.3333, 0.2606], ["Dy", 0.3249, 0.8398, 0.6743], ["O", 0.0452, 0.8827, 0.7659], ["Dy", 0.2526, 0.9638, 0.7382], ["O", 0.1273, 0.8758, 0.9022], ["O", 0.8253, 0.1009, 0.9043], ["O", 0.8216, 0.6373, 0.9059], ["Dy", 0.7833, 0.3549, 0.7465], ["O", 0.3733, 0.1667, 0.8989], ["O", 0.6557, 0.3254, 0.643], ["O", 0.5215, 0.7851, 0.8018], ["Dy", 0.8084, 0.9752, 0.6713], ["Dy", 0.7613, 0.4948, 0.8702], ["O", 0.1415, 0.7929, 0.7046], ["O", 0.8152, 0.1544, 0.9635], ["Dy", 0.5385, 0.2029, 0.9327], ["Dy", 0.3725, 0.5575, 0.6752], ["O", 0.8253, 0.6563, 0.6424], ["O", 0.7358, 0.9425, 0.8503], ["O", 0.3481, 0.5262, 0.8555], ["Dy", 0.322, 0.539, 0.9346], ["O", 0.1256, 0.5276, 0.9079], ["Dy", 0.7623, 0.879, 0.8041], ["O", 0.8627, 0.6771, 0.9654], ["Dy", 0.3672, 0.5414, 0.8054], ["O", 0.9811, 0.3187, 0.7518], ["O", 0.7968, 0.1218, 0.7042], ["Dy", 0.3848, 0.9042, 0.8056], ["O", 0.5364, 0.7051, 0.9111], ["O", 0.3111, 0.7675, 0.8513], ["O", 0.9953, 0.4915, 0.9623], ["Dy", 0.0028, 0.6937, 0.8046], ["O", 0.7513, 0.8712, 0.7532], ["O", 0.1749, 0.1284, 0.8469], ["O", 0.9996, 0.0126, 0.963], ["O", 0.1659, 0.3328, 0.6472], ["O", 0.4201, 0.3907, 0.6964], ["O", 0.3804, 0.0899, 0.7798], ["Dy", 0.1548, 0.5612, 0.7465], ["O", 0.8041, 0.703, 0.8018], ["O", 0.9972, 0.5078, 0.6426], ["Dy", 0.0259, 0.6772, 0.9325], ["O", 0.3528, 0.3324, 0.7961], ["O", 0.1633, 0.8353, 0.6423], ["O", 0.963, 0.0951, 0.7933], ["O", 0.183, 0.8938, 0.8217], ["O", 0.3301, 0.1612, 0.6433], ["Dy", 0.6846, 0.6499, 0.9394], ["O", 0.7747, 0.377, 0.6976], ["O", 0.3786, 0.562, 0.7544], ["O", 0.1407, 0.2391, 0.9032], ["O", 0.4988, 0.9961, 0.6429], ["Dy", 0.4023, 0.3683, 0.7454], ["O", 0.7459, 0.274, 0.7934], ["Dy", 0.5084, 0.7759, 0.8677], ["Dy", 0.548, 0.2844, 0.8051], ["O", 0.6259, 0.4261, 0.7578], ["O", 0.1654, 0.349, 0.9625], ["O", 0.5036, 0.5072, 0.6426], ["Dy", 0.9554, 0.2979, 0.8018], ["Dy", 0.6604, 0.4932, 0.6739], ["Dy", 0.3407, 0.3137, 0.8694], ["Dy", 0.9721, 0.3675, 0.6763], ["O", 0.5553, 0.3976, 0.8471], ["Dy", 0.9745, 0.0987, 0.8701], ["Dy", 0.1752, 0.0833, 0.7984], ["Dy", 0.9906, 0.807, 0.6743], ["O", 0.3514, 0.1763, 0.9629], ["O", 0.6558, 0.8208, 0.6423], ["O", 0.6696, 0.3614, 0.9637], ["O", 0.953, 0.5754, 0.7593], ["Dy", 0.6955, 0.1387, 0.8664], ["O", 0.6812, 0.8266, 0.9648], ["O", 0.0008, 0.0076, 0.6983], ["O", 0.4279, 0.048, 0.703], ["O", 0.9517, 0.5566, 0.8436], ["O", 0.2031, 0.1645, 0.7386], ["O", 0.4685, 0.7669, 0.6987], ["O", 0.5144, 0.0214, 0.962], ["Dy", 0.9584, 0.0953, 0.7402], ["O", 0.1645, 0.8548, 0.9626], ["O", 0.5172, 0.9686, 0.8934], ["O", 0.8277, 0.1662, 0.6446], ["Dy", 0.1334, 0.5324, 0.8597], ["O", 0.1536, 0.5199, 0.8018], ["Dy", 0.5163, 0.7938, 0.7445], ["Dy", 0.2964, 0.9612, 0.8699], ["Dy", 0.6434, 0.957, 0.9344], ["O", 0.3407, 0.692, 0.9638], ["O", 0.7887, 0.6843, 0.7021], ["Dy", 0.8313, 0.7025, 0.7492], ["O", 0.4844, 0.5035, 0.9626], ["O", 0.1677, 0.4903, 0.7015], ["O", 0.7152, 0.3063, 0.8961], ["O", 0.9979, 0.9961, 0.6432], ["O", 0.3235, 0.6734, 0.6421], ["O", 0.9556, 0.2751, 0.8509], ["Dy", 0.1705, 0.0569, 0.933], ["Dy", 0.6243, 0.1578, 0.677], ["O", 0.3199, 0.8052, 0.759], ["Dy", 0.2167, 0.1897, 0.6771], ["Dy", 0.9786, 0.2981, 0.9321], ["O", 0.5075, 0.0896, 0.836]]}, "structure_after_r2scan": {"lattice_angstrom": [[9.228, 5.328, 0.0], [-9.228, 5.328, 0.0], [0.0, 0.0, 45.174]], "sites_fractional": [["Si", 0.9986, 0.5016, 0.607], ["Si", 0.1653, 0.8319, 0.6064], ["Si", 0.9998, 0.9974, 0.6066], ["Si", 0.1658, 0.3313, 0.6086], ["Si", 0.3297, 0.6655, 0.6062], ["Si", 0.3341, 0.1636, 0.6069], ["Si", 0.4996, 0.4989, 0.6066], ["Si", 0.6617, 0.827, 0.607], ["Si", 0.4983, 0.9957, 0.6065], ["Si", 0.6638, 0.3295, 0.6067], ["Si", 0.8296, 0.6622, 0.6063], ["Si", 0.8314, 0.1649, 0.6071], ["C", 0.1645, 0.6657, 0.5924], ["C", 0.3328, 0.9977, 0.5927], ["C", 0.1664, 0.1658, 0.5937], ["C", 0.3308, 0.4975, 0.5937], ["C", 0.4979, 0.8304, 0.5925], ["C", 0.4987, 0.3316, 0.5929], ["C", 0.6651, 0.6642, 0.5924], ["C", 0.8317, 0.9978, 0.5937], ["C", 0.6654, 0.1638, 0.5932], ["C", 0.8306, 0.4966, 0.5927], ["C", 0.9977, 0.8306, 0.593], ["C", 0.9995, 0.3321, 0.5943], ["Si", 0.1662, 0.6666, 0.5509], ["Si", 0.3333, 0.9995, 0.551], ["Si", 0.1667, 0.167, 0.5514], ["Si", 0.3325, 0.4991, 0.5513], ["Si", 0.4996, 0.8328, 0.5509], ["Si", 0.4999, 0.3331, 0.5511], ["Si", 0.6663, 0.6662, 0.5509], ["Si", 0.8329, 0.9996, 0.5513], ["Si", 0.6665, 0.1661, 0.5511], ["Si", 0.8327, 0.4993, 0.551], ["Si", 0.9995, 0.8327, 0.551], ["Si", 0.0002, 0.333, 0.5516], ["C", 0.1667, 0.5, 0.5371], ["C", 0.3333, 0.8333, 0.5371], ["C", 0.1667, 1.0, 0.5371], ["C", 0.3333, 0.3333, 0.5371], ["C", 0.5, 0.6667, 0.5371], ["C", 0.5, 0.1667, 0.5371], ["C", 0.6667, 0.5, 0.5371], ["C", 0.8333, 0.8333, 0.5371], ["C", 0.6667, 1.0, 0.5371], ["C", 0.8333, 0.3333, 0.5371], ["C", 0.0, 0.6667, 0.5371], ["C", 0.0, 0.1667, 0.5371], ["Si", 0.1667, 0.5, 0.4952], ["Si", 0.3333, 0.8333, 0.4952], ["Si", 0.1667, 1.0, 0.4952], ["Si", 0.3333, 0.3333, 0.4952], ["Si", 0.5, 0.6667, 0.4952], ["Si", 0.5, 0.1667, 0.4952], ["Si", 0.6667, 0.5, 0.4952], ["Si", 0.8333, 0.8333, 0.4952], ["Si", 0.6667, 1.0, 0.4952], ["Si", 0.8333, 0.3333, 0.4952], ["Si", 0.0, 0.6667, 0.4952], ["Si", 0.0, 0.1667, 0.4952], ["C", 0.1667, 0.6667, 0.4812], ["C", 0.3333, 0.0, 0.4812], ["C", 0.1667, 0.1667, 0.4812], ["C", 0.3333, 0.5, 0.4812], ["C", 0.5, 0.8333, 0.4812], ["C", 0.5, 0.3333, 0.4812], ["C", 0.6667, 0.6667, 0.4812], ["C", 0.8333, 0.0, 0.4812], ["C", 0.6667, 0.1667, 0.4812], ["C", 0.8333, 0.5, 0.4812], ["C", 0.0, 0.8333, 0.4812], ["C", 0.0, 0.3333, 0.4812], ["Si", 0.1667, 0.6667, 0.4394], ["Si", 0.3333, 0.0, 0.4394], ["Si", 0.1667, 0.1667, 0.4394], ["Si", 0.3333, 0.5, 0.4394], ["Si", 0.5, 0.8333, 0.4394], ["Si", 0.5, 0.3333, 0.4394], ["Si", 0.6667, 0.6667, 0.4394], ["Si", 0.8333, 0.0, 0.4394], ["Si", 0.6667, 0.1667, 0.4394], ["Si", 0.8333, 0.5, 0.4394], ["Si", 0.0, 0.8333, 0.4394], ["Si", 0.0, 0.3333, 0.4394], ["C", 1.0, 0.5, 0.4256], ["C", 0.1667, 0.8333, 0.4256], ["C", 0.0, 0.0, 0.4256], ["C", 0.1667, 0.3333, 0.4256], ["C", 0.3333, 0.6667, 0.4256], ["C", 0.3333, 0.1667, 0.4256], ["C", 0.5, 0.5, 0.4256], ["C", 0.6667, 0.8333, 0.4256], ["C", 0.5, 1.0, 0.4256], ["C", 0.6667, 0.3333, 0.4256], ["C", 0.8333, 0.6667, 0.4256], ["C", 0.8333, 0.1667, 0.4256], ["Si", 1.0, 0.5, 0.3837], ["Si", 0.1667, 0.8333, 0.3837], ["Si", 0.0, 0.0, 0.3837], ["Si", 0.1667, 0.3333, 0.3837], ["Si", 0.3333, 0.6667, 0.3837], ["Si", 0.3333, 0.1667, 0.3837], ["Si", 0.5, 0.5, 0.3837], ["Si", 0.6667, 0.8333, 0.3837], ["Si", 0.5, 1.0, 0.3837], ["Si", 0.6667, 0.3333, 0.3837], ["Si", 0.8333, 0.6667, 0.3837], ["Si", 0.8333, 0.1667, 0.3837], ["C", 0.1667, 0.6667, 0.3697], ["C", 0.3333, 0.0, 0.3697], ["C", 0.1667, 0.1667, 0.3697], ["C", 0.3333, 0.5, 0.3697], ["C", 0.5, 0.8333, 0.3697], ["C", 0.5, 0.3333, 0.3697], ["C", 0.6667, 0.6667, 0.3697], ["C", 0.8333, 0.0, 0.3697], ["C", 0.6667, 0.1667, 0.3697], ["C", 0.8333, 0.5, 0.3697], ["C", 0.0, 0.8333, 0.3697], ["C", 0.0, 0.3333, 0.3697], ["H", 0.1667, 0.6667, 0.346], ["H", 0.3333, 0.0, 0.346], ["H", 0.1667, 0.1667, 0.346], ["H", 0.3333, 0.5, 0.346], ["H", 0.5, 0.8333, 0.346], ["H", 0.5, 0.3333, 0.346], ["H", 0.6667, 0.6667, 0.346], ["H", 0.8333, 0.0, 0.346], ["H", 0.6667, 0.1667, 0.346], ["H", 0.8333, 0.5, 0.346], ["H", 0.0, 0.8333, 0.346], ["H", 0.0, 0.3333, 0.346], ["Si", 0.9991, 0.4972, 0.9989], ["Si", 0.1675, 0.8391, 0.999], ["Si", 0.0, 0.0036, 0.9989], ["Si", 0.1661, 0.3351, 0.9993], ["Si", 0.3343, 0.6734, 0.9997], ["Si", 0.3382, 0.1695, 0.9997], ["Si", 0.4947, 0.4982, 0.9999], ["Si", 0.6709, 0.8313, 0.0011], ["Si", 0.5029, 0.0044, 0.9992], ["Si", 0.6693, 0.3433, 0.9997], ["Si", 0.8437, 0.6705, 0.0016], ["Si", 0.8284, 0.1645, 0.9998], ["C", 0.1653, 0.6689, 0.0127], ["C", 0.3358, 0.0017, 0.0133], ["C", 0.1696, 0.1697, 0.0127], ["C", 0.3317, 0.5034, 0.0134], ["C", 0.504, 0.8371, 0.0132], ["C", 0.5, 0.3361, 0.0141], ["C", 0.6681, 0.6631, 0.0135], ["C", 0.8334, 0.0011, 0.0139], ["C", 0.6664, 0.1719, 0.0133], ["C", 0.8374, 0.5019, 0.0145], ["C", 0.0036, 0.84, 0.0144], ["C", 0.9983, 0.331, 0.0132], ["Si", 0.1659, 0.6669, 0.0551], ["Si", 0.3337, 0.0001, 0.0554], ["Si", 0.1672, 0.1671, 0.0551], ["Si", 0.3327, 0.5003, 0.0555], ["Si", 0.5007, 0.8343, 0.0554], ["Si", 0.4998, 0.3337, 0.0557], ["Si", 0.6667, 0.6654, 0.0557], ["Si", 0.8336, 0.0003, 0.0556], ["Si", 0.6665, 0.1677, 0.0554], ["Si", 0.8342, 0.4999, 0.0559], ["Si", 0.001, 0.8349, 0.0558], ["Si", 0.9995, 0.3327, 0.0553], ["C", 0.1667, 0.5, 0.0696], ["C", 0.3333, 0.8333, 0.0696], ["C", 0.1667, 1.0, 0.0696], ["C", 0.3333, 0.3333, 0.0696], ["C", 0.5, 0.6667, 0.0696], ["C", 0.5, 0.1667, 0.0696], ["C", 0.6667, 0.5, 0.0696], ["C", 0.8333, 0.8333, 0.0696], ["C", 0.6667, 1.0, 0.0696], ["C", 0.8333, 0.3333, 0.0696], ["C", 0.0, 0.6667, 0.0696], ["C", 0.0, 0.1667, 0.0696], ["Si", 0.1667, 0.5, 0.1115], ["Si", 0.3333, 0.8333, 0.1115], ["Si", 0.1667, 1.0, 0.1115], ["Si", 0.3333, 0.3333, 0.1115], ["Si", 0.5, 0.6667, 0.1115], ["Si", 0.5, 0.1667, 0.1115], ["Si", 0.6667, 0.5, 0.1115], ["Si", 0.8333, 0.8333, 0.1115], ["Si", 0.6667, 1.0, 0.1115], ["Si", 0.8333, 0.3333, 0.1115], ["Si", 0.0, 0.6667, 0.1115], ["Si", 0.0, 0.1667, 0.1115], ["C", 0.1667, 0.6667, 0.1254], ["C", 0.3333, 0.0, 0.1254], ["C", 0.1667, 0.1667, 0.1254], ["C", 0.3333, 0.5, 0.1254], ["C", 0.5, 0.8333, 0.1254], ["C", 0.5, 0.3333, 0.1254], ["C", 0.6667, 0.6667, 0.1254], ["C", 0.8333, 0.0, 0.1254], ["C", 0.6667, 0.1667, 0.1254], ["C", 0.8333, 0.5, 0.1254], ["C", 0.0, 0.8333, 0.1254], ["C", 0.0, 0.3333, 0.1254], ["Si", 0.1667, 0.6667, 0.1672], ["Si", 0.3333, 0.0, 0.1672], ["Si", 0.1667, 0.1667, 0.1672], ["Si", 0.3333, 0.5, 0.1672], ["Si", 0.5, 0.8333, 0.1672], ["Si", 0.5, 0.3333, 0.1672], ["Si", 0.6667, 0.6667, 0.1672], ["Si", 0.8333, 0.0, 0.1672], ["Si", 0.6667, 0.1667, 0.1672], ["Si", 0.8333, 0.5, 0.1672], ["Si", 0.0, 0.8333, 0.1672], ["Si", 0.0, 0.3333, 0.1672], ["C", 1.0, 0.5, 0.181], ["C", 0.1667, 0.8333, 0.181], ["C", 0.0, 0.0, 0.181], ["C", 0.1667, 0.3333, 0.181], ["C", 0.3333, 0.6667, 0.181], ["C", 0.3333, 0.1667, 0.181], ["C", 0.5, 0.5, 0.181], ["C", 0.6667, 0.8333, 0.181], ["C", 0.5, 1.0, 0.181], ["C", 0.6667, 0.3333, 0.181], ["C", 0.8333, 0.6667, 0.181], ["C", 0.8333, 0.1667, 0.181], ["Si", 1.0, 0.5, 0.2229], ["Si", 0.1667, 0.8333, 0.2229], ["Si", 0.0, 0.0, 0.2229], ["Si", 0.1667, 0.3333, 0.2229], ["Si", 0.3333, 0.6667, 0.2229], ["Si", 0.3333, 0.1667, 0.2229], ["Si", 0.5, 0.5, 0.2229], ["Si", 0.6667, 0.8333, 0.2229], ["Si", 0.5, 1.0, 0.2229], ["Si", 0.6667, 0.3333, 0.2229], ["Si", 0.8333, 0.6667, 0.2229], ["Si", 0.8333, 0.1667, 0.2229], ["C", 0.1667, 0.6667, 0.2369], ["C", 0.3333, 0.0, 0.2369], ["C", 0.1667, 0.1667, 0.2369], ["C", 0.3333, 0.5, 0.2369], ["C", 0.5, 0.8333, 0.2369], ["C", 0.5, 0.3333, 0.2369], ["C", 0.6667, 0.6667, 0.2369], ["C", 0.8333, 0.0, 0.2369], ["C", 0.6667, 0.1667, 0.2369], ["C", 0.8333, 0.5, 0.2369], ["C", 0.0, 0.8333, 0.2369], ["C", 0.0, 0.3333, 0.2369], ["H", 0.1667, 0.6667, 0.2606], ["H", 0.3333, 0.0, 0.2606], ["H", 0.1667, 0.1667, 0.2606], ["H", 0.3333, 0.5, 0.2606], ["H", 0.5, 0.8333, 0.2606], ["H", 0.5, 0.3333, 0.2606], ["H", 0.6667, 0.6667, 0.2606], ["H", 0.8333, 0.0, 0.2606], ["H", 0.6667, 0.1667, 0.2606], ["H", 0.8333, 0.5, 0.2606], ["H", 0.0, 0.8333, 0.2606], ["H", 0.0, 0.3333, 0.2606], ["Dy", 0.326, 0.8327, 0.6739], ["O", 0.045, 0.8632, 0.7665], ["Dy", 0.2534, 0.9482, 0.7388], ["O", 0.1274, 0.868, 0.9023], ["O", 0.8291, 0.0871, 0.9047], ["O", 0.8191, 0.6202, 0.9066], ["Dy", 0.7847, 0.3385, 0.7464], ["O", 0.3782, 0.1568, 0.8996], ["O", 0.6585, 0.3219, 0.6431], ["O", 0.5236, 0.7695, 0.803], ["Dy", 0.815, 0.9761, 0.6705], ["Dy", 0.7656, 0.4795, 0.8709], ["O", 0.1414, 0.7819, 0.7045], ["O", 0.8119, 0.1505, 0.9632], ["Dy", 0.5429, 0.1973, 0.9342], ["Dy", 0.3664, 0.5449, 0.675], ["O", 0.8241, 0.6542, 0.6428], ["O", 0.7391, 0.9313, 0.8506], ["O", 0.3491, 0.5126, 0.8559], ["Dy", 0.322, 0.5326, 0.9348], ["O", 0.1238, 0.5173, 0.908], ["Dy", 0.7648, 0.8649, 0.8047], ["O", 0.8656, 0.6755, 0.9656], ["Dy", 0.3709, 0.5268, 0.8062], ["O", 0.9827, 0.3042, 0.7527], ["O", 0.7944, 0.1131, 0.7047], ["Dy", 0.3873, 0.8917, 0.8066], ["O", 0.5367, 0.6926, 0.9111], ["O", 0.3118, 0.7552, 0.8518], ["O", 0.9941, 0.4846, 0.9625], ["Dy", 0.0055, 0.6807, 0.8045], ["O", 0.7515, 0.8575, 0.7542], ["O", 0.1823, 0.1132, 0.8474], ["O", 0.0015, 0.0116, 0.9629], ["O", 0.1669, 0.33, 0.6467], ["O", 0.4159, 0.3775, 0.6968], ["O", 0.3854, 0.0752, 0.7804], ["Dy", 0.1567, 0.5436, 0.7469], ["O", 0.8072, 0.6897, 0.8033], ["O", 0.9989, 0.5076, 0.6429], ["Dy", 0.0253, 0.6694, 0.9332], ["O", 0.3582, 0.319, 0.7968], ["O", 0.1646, 0.8329, 0.6427], ["O", 0.9645, 0.0808, 0.7941], ["O", 0.1852, 0.8809, 0.8218], ["O", 0.3353, 0.1585, 0.643], ["Dy", 0.6828, 0.6375, 0.9402], ["O", 0.7748, 0.3699, 0.6977], ["O", 0.3811, 0.5469, 0.7551], ["O", 0.1455, 0.2306, 0.9029], ["O", 0.4982, 0.9918, 0.643], ["Dy", 0.4041, 0.3533, 0.7456], ["O", 0.7451, 0.2532, 0.793], ["Dy", 0.5115, 0.7639, 0.8678], ["Dy", 0.5514, 0.2711, 0.8055], ["O", 0.6298, 0.4143, 0.7585], ["O", 0.1646, 0.3435, 0.9625], ["O", 0.5027, 0.5022, 0.6429], ["Dy", 0.9564, 0.2836, 0.8023], ["Dy", 0.6601, 0.4875, 0.6734], ["Dy", 0.3431, 0.3, 0.8699], ["Dy", 0.9686, 0.3621, 0.6756], ["O", 0.56, 0.3838, 0.8478], ["Dy", 0.979, 0.087, 0.8707], ["Dy", 0.179, 0.0714, 0.7979], ["Dy", 0.9911, 0.8009, 0.6746], ["O", 0.3536, 0.1704, 0.9631], ["O", 0.6569, 0.8204, 0.6428], ["O", 0.6676, 0.3648, 0.9638], ["O", 0.953, 0.5571, 0.7598], ["Dy", 0.6986, 0.1247, 0.867], ["O", 0.6805, 0.8179, 0.9648], ["O", 0.0059, 0.0027, 0.6987], ["O", 0.4282, 0.0389, 0.7036], ["O", 0.9532, 0.5403, 0.8432], ["O", 0.2008, 0.1481, 0.7437], ["O", 0.4554, 0.7482, 0.7002], ["O", 0.514, 0.0137, 0.9621], ["Dy", 0.9584, 0.0814, 0.7409], ["O", 0.1642, 0.8508, 0.9627], ["O", 0.5203, 0.9535, 0.893], ["O", 0.8291, 0.1638, 0.6447], ["Dy", 0.1361, 0.5192, 0.8601], ["O", 0.1573, 0.5017, 0.8021], ["Dy", 0.5142, 0.7779, 0.7452], ["Dy", 0.2967, 0.9516, 0.8701], ["Dy", 0.6443, 0.9486, 0.9348], ["O", 0.3396, 0.6863, 0.9636], ["O", 0.7914, 0.6741, 0.7029], ["Dy", 0.8302, 0.6845, 0.7498], ["O", 0.4809, 0.4967, 0.9629], ["O", 0.1628, 0.4698, 0.702], ["O", 0.7221, 0.2926, 0.8973], ["O", 0.0034, 0.9968, 0.6434], ["O", 0.324, 0.6674, 0.6424], ["O", 0.9607, 0.2628, 0.8515], ["Dy", 0.1729, 0.0478, 0.9337], ["Dy", 0.6237, 0.1516, 0.6769], ["O", 0.3187, 0.7896, 0.7601], ["Dy", 0.2142, 0.1838, 0.6748], ["Dy", 0.9792, 0.29, 0.9321], ["O", 0.5101, 0.0786, 0.8366]]}, "definitions": "The barrier for holes is the channel's valence edge less the insulator's, and that for electrons is the insulator's conduction edge less the channel's. By our own rule, the glass's valence edge passes over one filled level for every 20 anions, which in oxides usually puts it 0.2 to 0.7 eV under the highest, and with nitrogen can put it further. Its conduction edge passes over up to as many empty levels that are spread over fewer than ten atoms.", "notes_on_the_results": {"caveats": ["Half or more of this design's stacks partly crystallised, so its mean barriers aren't those of a wholly amorphous insulator."]}, "run_times": ["r²SCAN and HSE06 on the channel's crystal in our DFT code (8 atoms): 8 s on 16 vCPUs (Intel Xeon).", "melt, quench and vibrations of the glass with PET-MAD, 6 runs (95 atoms): 777 to 1,627 s each on 4 vCPUs (Intel Xeon).", "r²SCAN relaxation of the glass in our DFT code, 6 runs (95 atoms): 201 to 545 s each on 16 vCPUs (AMD EPYC, Intel Xeon).", "levels of the glass in our DFT code, once with HSE06 and twice with dielectric-dependent PBE0, 6 runs (95 atoms): 200 to 329 s each on 16 vCPUs (AMD EPYC).", "melt and quench of the insulator on the channel with PET-MAD, 10 runs (270 atoms): 883 to 2,209 s each on 16 vCPUs (AMD EPYC, Intel Xeon).", "r²SCAN relaxation of the stack in our DFT code, 10 runs (366 atoms): 248 to 1,068 s each on 16 vCPUs (AMD EPYC, Intel Xeon)."]}